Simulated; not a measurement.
{"formula": "Cs2CaCl4", "space_group": "I4/mmm", "property": "electric field gradients and quadrupole couplings", "method": {"name": "r²SCAN+rVV10", "program": "dft", "known_error": "In our tests on 74 crystals, 83 quadrupole couplings of various elements lay typically 10% from the measured ones, and within 25% four times in five, though small ones can be far off."}, "notes": ["The gradients are for atoms at rest. Vzz is the tensor's principal value of largest size. A coupling is the size of eQVzz/h, for the isotope's tabulated quadrupole moment Q (Stone, IAEA, INDC(NDS)-0833, 2021). A site's number counts its element's sites in the structure's order.", "The remaining notes are on the crystal's structure and ground state.", "The gap of a halide in r²SCAN+rVV10 is typically 25 to 35% too narrow, by our tests."], "values": {"sites": {"Cs": {"Vzz_1e21_V_per_m2": -2.33, "asymmetry": 0.0, "isotope": "133Cs", "quadrupole_coupling_size_MHz": 0.193, "highest_NQR_line_MHz": 0.041}, "Ca": {"Vzz_1e21_V_per_m2": -0.38, "asymmetry": 0.0, "isotope": "43Ca", "quadrupole_coupling_size_MHz": 0.376, "highest_NQR_line_MHz": 0.081}, "Cl1": {"Vzz_1e21_V_per_m2": 2.78, "asymmetry": 0.34, "Vzz_axis": "at right angles to c (towards a neighbouring Ca)", "isotope": "35Cl", "quadrupole_coupling_size_MHz": 5.5, "highest_NQR_line_MHz": 2.8}, "Cl2": {"Vzz_1e21_V_per_m2": 1.26, "asymmetry": 0.0, "Vzz_axis": "along c (towards a neighbouring Ca)", "isotope": "35Cl", "quadrupole_coupling_size_MHz": 2.48, "highest_NQR_line_MHz": 1.24}}}, "structure": {"cell": {"a": 5.329, "c": 17.151}, "sites": [["Cs", "4e", 0, 0, 0.3568], ["Ca", "2a", 0, 0, 0], ["Cl", "4c", 0, 0.5, 0], ["Cl", "4e", 0, 0, 0.1584]], "relaxed_in": "r²SCAN+rVV10", "starting_structure": "a calculated one from the Materials Project"}, "ground_state": {"method": "r²SCAN+rVV10", "program": "dft", "energy_above_hull_meV_per_atom": 7, "magnetic_order": "none"}, "notes_on_the_results": {"notes": ["By Löwdin's projections, Cl1's p orbital along the axis of Vzz holds 1.80 electrons, and the two across it 1.84 each on average; Cl2's p orbital along the axis of Vzz holds 1.82 electrons, and the two across it 1.86 each on average. These counts move charge from anions to cations, so they compare only between sites with like neighbours, and to about 0.03 electron. In our tests an imbalance of under 0.2 electron followed the gradient poorly."]}, "run_times": {"this_property": ["r²SCAN+rVV10 single point with electric field gradients (7 atoms, 147 k-points): 9 s on 4 vCPUs (Intel Xeon).", "r²SCAN+rVV10 single point (7 atoms, 147 k-points): 19 s on 4 vCPUs (Intel Xeon).", "Together these used 1.9 vCPU-minutes."]}}